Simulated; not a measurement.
{"film": "amorphous In–Ga–Zn oxide (In:Ga:Zn = 3:1:2)", "defect": "one H in an oxygen vacancy", "method": "Plane-wave PAW DFT in VASP 6.6.1, with the potentials In_d, Ga_d_GW, Zn, O and H, at 450 eV, in a periodic amorphous cell of about 72 metal atoms, made self-consistent at the one k-point (¼, ¼, ¼). Each run begins with a rough one in PBEsol, which in a charged cell gives a BRMIX warning, as it starts from neutral atoms. Every run is a single point at a structure that r²SCAN relaxed in our DFT code, in a cell that a learned potential had quenched. A defect's structure is a minimum from a search about one site. It needn't be the lowest there, nor its charge the stable one. The cell has one defect for about 100 O, and a uniform background cancels any charge. Its O are matched to the perfect film's by the least movement, which also names any vacant site, and a distance from the defect is from the nearest of that site and its H. r²SCAN and LAK are meta-GGAs, and HSE06 is a screened hybrid. A shift is a core electron's binding energy, as XPS sees it, less its element's mean in the perfect cell. An initial-state shift has no hole, and is that of the depth of r²SCAN's 1s level, for the metals too. A shift with the hole comes from the cost in total energy of taking an electron from one atom's O 1s, In 3d, Ga 2p or Zn 2p shell and out of the cell, while the valence electrons relax, without spin, and the atoms and the other core electrons are held. That cost less the 1s level's depth is set against its mean over eight O, or two atoms of that metal, drawn at random from the perfect cell, and the difference is added to the initial-state shift. A defect's cell is aligned with the perfect one on the levels of the half of the atoms that lie furthest from the defect. The atoms described are any hydroxyl's O, the nearest metal to any H on metal and, where electrons are trapped, the nearby metal or pair of metals whose spheres gain most s electrons in r²SCAN. Beside an H, those must also match the metals that hold the electrons in our DFT code. If that leaves no O or no metal, the most changed one is added, which is that within 4 Å whose 1s level the defect moves most, up or down. In, Ga and Zn count as bonded to O within 2.65, 2.35 and 2.5 Å, and to H within 2.45, 2.2 and 2.25, and H to O within 1.3.", "film's_making": "The film is modelled by 7 cubic, periodic and stoichiometric cells of 168 atoms, with no surface and no hydrogen of their own. A learned potential cooled each from a melt, at 10 K/ps from 1,900 to 700 K, at no pressure. 1 more of this film's cells was dropped for beginning to crystallise. r²SCAN relaxed the cells to zero pressure, though a cube keeps a shear stress of about 1 GPa, and aged them: it put a vacancy (neutral, and +2) or a proton at each O, or a hydride beside each metal atom, relaxed, undid that and relaxed again, and kept any form that was over 0.04 eV lower with no O–O or metal–metal bond. A wider search can still find lower ones. A sputtered or ALD film isn't made so, and its structure may differ.", "known_errors": "An initial-state shift can have the wrong sign beside a defect: in our first 450 or so defects, r²SCAN's hole added 0.4 to 1.0 eV at a hydroxyl, and took 0.3 to 1.0 eV from a metal with trapped electrons, 0.2 ± 0.1 from a hydride's metal and 0.1 ± 0.2 from an O beside a vacancy. Beside a charged defect that was alone, with no free carriers, the shifts would be roughly 0.2 eV higher for each positive charge and lower for each negative one, which can be 100% of them, and that isn't added. The few drawn atoms leave the zero of the shifts with a hole unsure by about 0.04 eV, or 8% of a shift of 0.5 eV. In five defects' cells, a cutoff of 600 eV or four k-points moved r²SCAN's shifts by at most 0.01 eV, or 2% of their mean size. Between gases, such shifts were within about 5% of those of PySCF with all electrons, though each metal had only two or three gases. No larger cell was tried, and no second code has repeated a film.", "lab_check": "Against hydroxyls' measured O 1s shifts in eight crystalline hydroxides and oxyhydroxides, r²SCAN's were 14% (0.16 eV) off on average, mostly too small, which passes our bar of 25%. LAK's and HSE06's were 12% off. In amorphous InGaZnO₄, ZnGa₂O₄ and ZnAl₂O₄, seven separations of O 1s from a metal's line, less the same in that metal's own oxide, were 92% (0.23 eV) off in r²SCAN, which misses that bar, though the sources themselves scatter by 0.1 to 0.3 eV. The shifts of metal–metal bonds in GaSe and InSe had the right sign and were 33% too small, but are too few for a test. No shift at a vacancy or a hydride was checked.", "series": "XPS shifts: single H atoms in oxygen vacancies in amorphous In–Ga–Zn oxide (In:Ga:Zn = 3:1:2)", "cell": {"name": "cell 6, site 148", "atoms_with_no_defect": "In36 Ga12 Zn24 O96", "side_Å": 12.86, "film's_density_g/cm³": 6.19}, "charge": "+1", "hydrogen_is": "H on metal", "metals_about_the_vacant_site_in_the_perfect_film": "InZn2", "atoms_within_4_Å_of_the_defect_or_described_below,_by_their_numbers_in_this_cell,_xyz_in_Å": "the vacant site: 0.15 0.22 -0.11; H 167: 0.00 0.00 0.00; Zn 58: -1.47 0.08 -1.12; Zn 71: -0.60 0.32 1.76; In 10: 1.60 -1.26 -0.06; O 83: -1.59 1.93 -1.62; O 125: 1.00 -2.07 1.82; O 72: -3.04 0.17 0.02; O 108: -1.24 2.13 1.82; O 73: -1.77 -1.16 2.20; O 100: 3.20 0.23 0.26; O 135: 0.62 -2.90 -1.13; O 141: 2.15 2.01 -1.81; O 82: -1.69 -1.32 -2.36; O 139: 2.17 -1.00 -2.29; O 143: 2.10 2.33 1.37; Zn 50: -0.70 -2.79 1.51; In 11: 0.21 2.79 -2.10; O 158: 0.81 0.29 3.20; Ga 37: 3.04 2.06 -0.21; O 101: 0.46 0.99 -3.60; Zn 67: -2.89 2.16 0.48; Ga 40: 2.20 0.67 -3.11; In 14: 0.26 -2.19 -3.07; In 25: 0.47 3.56 1.82; O 75: -0.01 4.08 -0.38; O 77: -2.01 -3.29 0.27; In 12: 2.87 0.80 2.62; In 16: -3.43 -1.67 0.92; Ga 42: 0.71 -1.53 3.58", "atoms": [{"line": "O 1s of atom 83", "is": "the most changed O within 4 Å", "neighbours_(and_how_many_O_each_metal_has)": "Ga at 1.85 Å (4 O), Zn at 1.92 Å (3 O), In at 2.05 Å (5 O), Zn at 2.49 Å (6 O)", "from_the_defect_Å": 2.87, "in_the_perfect_film": "Ga at 1.83 Å (4 O), Zn at 1.97 Å (4 O), In at 2.05 Å (5 O), Zn at 2.42 Å (6 O)", "moved_from_there_Å": 0.08, "initial-state_shift_in_r²SCAN_eV": 0.44, "of_which_the_change_from_the_perfect_film_eV": 0.3, "shift_with_the_hole_eV": {"r²SCAN": 0.59, "LAK": 0.59, "HSE06": 0.59}}, {"line": "Zn 2p of atom 58", "is": "the nearest metal to an H on metal", "neighbours": "O at 1.88, 1.92 and 1.94 Å; H at 1.85 Å; nearest metal Ga at 2.88 Å", "from_the_defect_Å": 1.85, "in_the_perfect_film": "O at 1.90, 1.93, 1.97 and 1.99 Å; nearest metal Ga at 2.89 Å", "moved_from_there_Å": 0.08, "initial-state_shift_in_r²SCAN_eV": 0.73, "of_which_the_change_from_the_perfect_film_eV": 1.12, "shift_with_the_hole_eV": {"r²SCAN": 0.4, "LAK": 0.42, "HSE06": 0.42}}], "other_atoms_within_4_Å": {"columns": "the atom (and its neighbours), its distance from the defect in Å, its initial-state shift in r²SCAN, and the change in that from the perfect film, in eV", "rows": ["Zn 71 (3 O and 1 H, was 4 O) 1.88 1.08 1.06", "In 10 (5 O and 1 H, was 6 O) 2.04 0.68 0.76", "O 125 (InGaZn) 2.93 0.16 0.22", "O 72 (InZn3) 3.04 -0.36 0.17", "O 108 (InGaZn2) 3.05 0.63 0.24", "O 73 (In2Zn2) 3.05 0.10 0.13", "O 100 (In3Ga) 3.07 0.63 0.23", "O 135 (In3Zn) 3.17 -0.02 0.15", "O 141 (InGa2) 3.18 0.83 0.09", "O 82 (InGaZn) 3.19 -0.05 0.18", "O 139 (In3Ga) 3.21 1.00 0.20", "O 143 (In2Ga) 3.22 0.16 0.06", "Zn 50 (4 O) 3.25 0.10 0.06", "In 11 (5 O) 3.25 0.50 0.10", "O 158 (InGaZn2) 3.32 0.57 0.14", "Ga 37 (4 O) 3.42 0.35 0.07", "O 101 (InGa2) 3.58 0.20 0.04", "Zn 67 (6 O) 3.64 -0.29 0.03", "Ga 40 (4 O) 3.66 0.48 0.07", "In 14 (6 O) 3.78 0.10 0.03", "In 25 (6 O) 3.86 -0.22 0.02", "O 75 (In3Ga) 3.87 0.05 0.09", "O 77 (In3Zn) 3.87 -0.36 0.03", "In 12 (6 O) 3.89 0.26 0.03", "In 16 (6 O) 3.92 -0.26 0.03", "Ga 42 (4 O) 3.96 0.22 0.10"]}, "initial-state_shifts_in_r²SCAN_of_the_cell's_95_O": {"mean_change_from_the_perfect_film_of_the_15_within_4_Å_eV": 0.15, "greatest_eV": {"here": 1.01, "at_the_same_sites_in_the_perfect_film": 1.0}, "number_over_+0.8_eV": {"here": 5, "at_the_same_sites_in_the_perfect_film": 3}}, "rough_addition_to_the_shifts_beside_the_defect_if_it_were_alone,_with_no_background_or_free_carriers,_as_a_point_charge_in_the_film's_calculated_static_permittivity_eV": 0.19, "mean_seconds_for_one_hole_on_16_vCPUs,_with_the_last_two_starting_from_r²SCAN's_orbitals": {"the start in PBEsol": 294, "r²SCAN": 572, "LAK": 900, "HSE06": 3671}, "run_times": ["r²SCAN ground state, with core levels and field gradients, in VASP, 2 runs (168 atoms): 694 to 914 s each on 16 vCPUs (AMD EPYC, Intel Xeon).", "single points with a core hole in r²SCAN, then LAK, then HSE06, in VASP, 2 runs (168 atoms): 4,635 to 6,243 s each on 16 vCPUs (AMD EPYC, Intel Xeon).", "LAK ground state, with core levels and field gradients, in VASP (168 atoms): 890 s on 16 vCPUs (AMD EPYC).", "HSE06 ground state, with core levels and field gradients, in VASP (168 atoms): 2,919 s on 16 vCPUs (AMD EPYC)."]}